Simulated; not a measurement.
{"formula": "Mo2Ni5Ir2", "space_group": "P-1", "property": "electric field gradients and quadrupole couplings", "method": {"name": "r²SCAN", "program": "our DFT code", "known_error": "These runs use's own PAW data, which differ from the ground state's."}, "notes": ["The gradients are for atoms at rest. Vzz is the tensor's principal value of largest size. A coupling is the size of eQVzz/h, for the isotope's tabulated quadrupole moment Q (Stone, IAEA, INDC(NDS)-0833, 2021). A site's number counts its element's sites in the structure's order.", "Spin–orbit coupling is left out, which can move the gradients at and beside Ir. In our tests it moved some heavy elements' by next to nothing, and Bi's in Bi₂Se₃ by over half."], "caution": "Some of these results are doubtful; see the notes after them.", "values": {"sites": {"Mo": {"Vzz_1e21_V_per_m2": 3.2, "asymmetry": 0.93, "isotope": "95Mo", "quadrupole_coupling_size_MHz": 1.7, "highest_NQR_line_MHz": 0.456}, "Ni1": {"Vzz_1e21_V_per_m2": -3.54, "asymmetry": 0.23, "isotope": "61Ni", "quadrupole_coupling_size_MHz": 13.9, "highest_NQR_line_MHz": 6.99}, "Ni2": {"Vzz_1e21_V_per_m2": -2.31, "asymmetry": 0.7, "isotope": "61Ni", "quadrupole_coupling_size_MHz": 9.05, "highest_NQR_line_MHz": 4.88}, "Ni3": {"Vzz_1e21_V_per_m2": -1.86, "asymmetry": 0.87, "isotope": "61Ni", "quadrupole_coupling_size_MHz": 7.27, "highest_NQR_line_MHz": 4.06}, "Ir": {"Vzz_1e21_V_per_m2": -5.81, "asymmetry": 0.73, "Vzz_axis": "at 44° to its shortest bond (to Ni)", "isotope": "191Ir", "quadrupole_coupling_size_MHz": 115, "highest_NQR_line_MHz": 62.3}}}, "structure": {"cell": {"a": 4.467, "b": 4.545, "c": 5.817, "alpha": 83.21, "beta": 75.09, "gamma": 80.28}, "sites": [["Mo", "2i", 0.4371, 0.8823, 0.237], ["Ni", "1a", 0, 0, 0], ["Ni", "2i", 0.1032, 0.2275, 0.559], ["Ni", "2i", 0.2188, 0.4389, 0.1085], ["Ir", "2i", 0.328, 0.6771, 0.6767]], "relaxed_in": "r²SCAN", "starting_structure": "a calculated one from the Alexandria database"}, "ground_state": {"method": "r²SCAN", "program": "our DFT code", "energy_above_hull_meV_per_atom": 89, "magnetic_order": "none"}, "notes_on_the_results": {"notes": ["By Löwdin's projections in our DFT code, Ir's d orbitals hold 7.94 electrons, and dxy + dx²−y² − (dxz + dyz)/2 − dz² is −0.01, with z along the axis of Vzz. These counts move charge from anions to cations, so they compare only between sites with like neighbours, and to about 0.03 electron. A positive imbalance makes Vzz more positive, but uneven p orbitals, which aren't counted, often outweigh it.", "The gradient at Ir is less sure than the known error says.", "The gradient at Ni1, Ni2 and Ni3 is less sure than the known error says. In our repeats of gradients over 0.3 × 10²¹ V/m² that passed our other checks, our DFT code's and VASP's sizes differed by over a quarter at 17 of 48 sites of Ni, against 4% of the sites of most other elements.", "At Mo, Ni1, Ni2 and Ni3, a coarser mesh of k-points may change the gradient by up to a quarter, or by 0.04 × 10²¹ V/m² where it is small.", "Where the asymmetry is near 1, Vzz's sign and axis say little."]}, "run_times": {"this_property": ["Our DFT code, r²SCAN single point with electric field gradients (9 atoms, 3,564 k-points): 2.1 min on 16 vCPUs (Intel Xeon).", "Our DFT code, r²SCAN single point with electric field gradients on a coarser k-mesh as a check (9 atoms, 1,680 k-points): 87 s on 16 vCPUs (Intel Xeon).", "Our DFT code, r²SCAN single point (9 atoms, 847 k-points): 28 s on 16 vCPUs (AMD EPYC).", "Together these used 64 vCPU-minutes."]}}